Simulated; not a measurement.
{"formula": "Ca6N2Te3", "space_group": "I4/mmm", "property": "spin–orbit splittings at the band edges", "method": {"name": "r²SCAN with spin–orbit coupling", "program": "dft", "known_error": "In our tests on 11 semiconductors with no atom heavier than tellurium, r²SCAN's split-off energies were typically 5% under the measured ones (in Carrier and Wei, arXiv:cond-mat/0403409), while its gaps are usually too narrow, and its spin splittings have had only one test against measurement (Sakano et al., arXiv:1205.3005)."}, "notes": ["The bands, and so the gap, were made self-consistent with spin–orbit coupling, with no atom moved.", "The crystal has an inversion, which with time reversal keeps every level twofold, so no band's spins are split.", "The remaining notes are on the crystal's structure and ground state.", "The gap in r²SCAN+rVV10 is typically 20 to 30% too narrow, by our tests."], "caution": "Some of these results are doubtful; see the notes after them.", "values": {"r²SCAN_gap_without_the_coupling_eV": 1.44, "r²SCAN_gap_with_the_coupling_eV": 1.37, "valence_top_at": "Γ", "conduction_bottom_at": "Γ", "valence_spin_splitting_meV": 0, "valence_spin_splitting_coefficient_α_eV_Å": 0, "conduction_spin_splitting_meV": 0, "conduction_spin_splitting_coefficient_α_eV_Å": 0}, "structure": {"cell": {"a": 4.718, "c": 25.267}, "sites": [["Ca", "4e", 0, 0, 0.3098], ["Ca", "8g", 0, 0.5, 0.086], ["N", "4e", 0, 0, 0.3971], ["Te", "2a", 0, 0, 0], ["Te", "4e", 0, 0, 0.1815]], "relaxed_in": "r²SCAN+rVV10", "starting_structure": "a calculated one from the Alexandria database"}, "ground_state": {"method": "r²SCAN+rVV10", "program": "dft", "energy_above_hull_meV_per_atom": 58, "magnetic_order": "none"}, "notes_on_the_results": {"notes": ["Without the coupling, the valence edge at Γ has three levels within 203 meV. With it, the second pair of levels there lies 84 meV lower than the first, and the third 286 meV lower. The closest fit to one threefold level has a split-off energy of 156 meV. That doesn't count as a value, since without the coupling another level lies only 45 meV beyond them, and may be among those pairs.", "Without the coupling, the conduction edge isn't a threefold level that lies clear of the other bands, so it gets no split-off energy.", "The remaining notes are on the crystal's structure and ground state.", "The crystal lies 58 meV per atom above another structure of this formula, one from the Materials Project in space group R-3c."]}, "run_times": {"this_property": ["r²SCAN single point, 2 runs (11 atoms): 8 s (49 k-points) and 10 s (128 k-points) on 4 vCPUs (AMD EPYC).", "r²SCAN single point with band energies, 2 runs (11 atoms, 49 k-points): 8 s (bands at 3 k-points) and 17 s (bands at 49 k-points) on 4 vCPUs (AMD EPYC).", "r²SCAN+SOC single point with band energies (11 atoms, 49 k-points, with a search for the band edges over many further k-points): 15 s on 16 vCPUs (AMD EPYC).", "Together these used 6.9 vCPU-minutes."]}}